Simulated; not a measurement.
{"formula": "NiIn3", "space_group": "Cmcm", "property": "plasma frequency and Fermi velocity", "method": {"name": "r²SCAN", "program": "The DFT code and BoltzTraP2 26.3.1", "known_error": "In our tests on 28 metals, its plasma frequencies missed the measured ones by 13% in the median and were mostly too high, most of all in the magnets Fe and FeSn, at 1.7 and 2.6 times the measured."}, "notes": ["BoltzTraP2 interpolated the bands from 1045 irreducible k-points. The sums over the Fermi surface are at 300 K, without spin–orbit coupling. The plasma frequency is Drude's, unscreened. All electrons are taken to have one mean free path λ, which isn't calculated. Correlations that make electrons heavier are left out."], "caution": "The crystal's structure or ground state is in some doubt; see the notes after the results.", "structure": {"cell": {"a": 4.006, "b": 9.605, "c": 8.327}, "sites": [["Ni", "4c", 0, 0.2227, 0.25], ["In", "4c", 0, 0.9389, 0.25], ["In", "8f", 0, 0.3545, 0.5512]], "relaxed_in": "r²SCAN", "starting_structure": "a calculated one from the Alexandria database"}, "values": {"plasma_frequency_eV": 5.56, "rms_fermi_velocity_1e5_m_per_s": 8.73, "resistivity_times_mean_free_path_1e-16_ohm_m2": 14.8, "lowest_plasma_frequency_eV": 5.15, "highest_plasma_frequency_eV": 6.0, "resistivity_times_mean_free_path_along_best_axis_1e-16_ohm_m2": 12.6, "resistivity_times_mean_free_path_along_worst_axis_1e-16_ohm_m2": 18.8}, "ground_state": {"method": "r²SCAN", "program": "dft", "energy_above_hull_meV_per_atom": 70, "magnetic_order": "none"}, "notes_on_the_results": {"notes": ["The plasma frequency is 6.00 eV along a, 5.50 along b and 5.15 along c, with a root mean square of 5.56. On their own k-mesh, these sums have 0.31 states per eV and atom at the Fermi level.", "The resistivity times λ is 12.6 × 10⁻¹⁶ Ω m² along a, 14.2 along b and 18.8 along c, with a harmonic mean of 14.8.", "The remaining notes are on the crystal's structure and ground state.", "The crystal's relaxation began in space group P2_1/m with 8 atoms in the primitive cell, and ended within 0.03 Å of the higher symmetry of space group Cmcm.", "Another structure of this formula, one built by analogy with a form of NiAl₃, in space group Pnma, lies 18 meV per atom below the crystal."]}, "run_times": {"this_property": ["r²SCAN single point with band energies, 5 runs (8 atoms, 288 k-points): from 12 s (bands at 396 k-points) to 21 s (bands at 1,045 k-points) on 16 vCPUs (Intel Xeon), summing to 77 s.", "BoltzTraP2, band interpolation and Boltzmann transport, 3 runs (8 atoms, 6 bands): from 14 s (152 irreducible k-points) to 19 s (1,045 irreducible k-points) on 4 vCPUs (Intel Xeon), summing to 48 s.", "Together these used 24 vCPU-minutes."]}}